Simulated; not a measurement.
{"formula": "CuNi2TeO6", "space_group": "P1", "property": "infrared spectrum", "method": {"name": "r²SCAN+U (U = 2.4 eV on Ni), from the harmonic vibrations at Γ and the Born charges, with those charges from Berry phases, and with the electronic permittivity in HSE06", "program": "dft", "known_error": "In our tests of r²SCAN on 200 measured infrared and Raman lines of 41 crystals, half of the frequencies were within 1.6% and nine in ten within 7%, soft ones worst, but no intensity was compared with a measurement; none of those tests was on a magnet."}, "notes": ["In our tests HSE06's electronic permittivity was 5% below the measured one in MnO, and 7 to 25% below PBEsol+U's in four oxides.", "By symmetry, the optical modes are 27A, seen in both Raman and infrared spectra.", "Only a few kinds of bond are examined in naming a mode's motion, so it may also stretch others.", "The lines are at their harmonic, transverse frequencies. Stability away from Γ wasn't calculated. Intensities are areas, averaged over directions and for a mole of the formula as it's written. A relative one has the largest as 100. Only the main shares of the kinetic energy are given.", "The values leave out spin–orbit coupling.", "The remaining notes are on the crystal's structure and ground state.", "r²SCAN binds monovalent Cu in oxides too weakly against divalent Cu and the metal, by about 0.1 eV for each Cu atom in our test against measurement. So it makes Cu₂O unstable against CuO and Cu, though the real one is stable.", "r²SCAN+U can choose the wrong magnetic order, or give one to a crystal that really has none."], "caution": "The crystal's structure or ground state is in some doubt; see the notes after the results.", "values": {"infrared_active_lines": 27, "strongest_line_cm-1": 478, "its_intensity_km_per_mol": 982, "total_intensity_km_per_mol": 5860, "highest_polar_longitudinal_frequency_cm-1": 730, "lines": [{"frequency_cm-1": 144, "symmetry": "A", "relative_intensity": 0, "raman_active": true, "kinetic_energy": "Cu 51%, Ni 35%"}, {"frequency_cm-1": 168, "symmetry": "A", "relative_intensity": 13, "raman_active": true, "kinetic_energy": "Ni 47%, Cu 28%"}, {"frequency_cm-1": 196, "symmetry": "A", "relative_intensity": 2, "raman_active": true, "kinetic_energy": "Ni 57%, Cu 22%"}, {"frequency_cm-1": 202, "symmetry": "A", "relative_intensity": 8, "raman_active": true, "kinetic_energy": "Cu 62%, Ni 26%"}, {"frequency_cm-1": 214, "symmetry": "A", "relative_intensity": 6, "raman_active": true, "kinetic_energy": "Cu 55%, Ni 33%"}, {"frequency_cm-1": 227, "symmetry": "A", "relative_intensity": 0, "raman_active": true, "kinetic_energy": "Ni 78%"}, {"frequency_cm-1": 256, "symmetry": "A", "relative_intensity": 9, "raman_active": true, "kinetic_energy": "O 65%, Ni 16%"}, {"frequency_cm-1": 261, "symmetry": "A", "relative_intensity": 8, "raman_active": true, "kinetic_energy": "O 59%, Ni 36%"}, {"frequency_cm-1": 275, "symmetry": "A", "relative_intensity": 21, "raman_active": true, "kinetic_energy": "Ni 54%, O 28%, Te 15%"}, {"frequency_cm-1": 294, "symmetry": "A", "relative_intensity": 6, "raman_active": true, "kinetic_energy": "Ni 43%, O 40%"}, {"frequency_cm-1": 308, "symmetry": "A", "relative_intensity": 5, "raman_active": true, "kinetic_energy": "O 51%, Ni 31%"}, {"frequency_cm-1": 331, "symmetry": "A", "relative_intensity": 20, "raman_active": true, "kinetic_energy": "O 74%"}, {"frequency_cm-1": 353, "symmetry": "A", "relative_intensity": 20, "raman_active": true, "kinetic_energy": "O 62%, Te 24%"}, {"frequency_cm-1": 371, "symmetry": "A", "relative_intensity": 11, "raman_active": true, "kinetic_energy": "O 92%"}, {"frequency_cm-1": 403, "symmetry": "A", "relative_intensity": 17, "raman_active": true, "kinetic_energy": "O 91%"}, {"frequency_cm-1": 410, "symmetry": "A", "relative_intensity": 34, "raman_active": true, "kinetic_energy": "O 91%"}, {"frequency_cm-1": 446, "symmetry": "A", "relative_intensity": 65, "raman_active": true, "kinetic_energy": "O 89%"}, {"frequency_cm-1": 455, "symmetry": "A", "relative_intensity": 41, "raman_active": true, "kinetic_energy": "O 92%"}, {"frequency_cm-1": 478, "symmetry": "A", "relative_intensity": 100, "raman_active": true, "kinetic_energy": "O 88%"}, {"frequency_cm-1": 484, "symmetry": "A", "relative_intensity": 63, "raman_active": true, "kinetic_energy": "O 89%"}, {"frequency_cm-1": 519, "symmetry": "A", "relative_intensity": 20, "raman_active": true, "kinetic_energy": "O 97%"}, {"frequency_cm-1": 539, "symmetry": "A", "relative_intensity": 14, "raman_active": true, "kinetic_energy": "O 98%", "motion": "stretches Te–O"}, {"frequency_cm-1": 585, "symmetry": "A", "relative_intensity": 7, "raman_active": true, "kinetic_energy": "O 99%", "motion": "stretches Te–O and Cu–O"}, {"frequency_cm-1": 607, "symmetry": "A", "relative_intensity": 33, "raman_active": true, "kinetic_energy": "O 96%", "motion": "stretches Te–O"}, {"frequency_cm-1": 625, "symmetry": "A", "relative_intensity": 36, "raman_active": true, "kinetic_energy": "O 95%", "motion": "stretches Te–O"}, {"frequency_cm-1": 648, "symmetry": "A", "relative_intensity": 18, "raman_active": true, "kinetic_energy": "O 96%", "motion": "stretches Te–O"}, {"frequency_cm-1": 689, "symmetry": "A", "relative_intensity": 20, "raman_active": true, "kinetic_energy": "O 96%", "motion": "stretches Te–O"}]}, "structure": {"cell": {"a": 5.018, "b": 5.156, "c": 5.375, "alpha": 63.18, "beta": 89.52, "gamma": 61.64}, "sites": [["Cu", "1a", 0, 0, 0], ["Ni", "1a", 0.2069, 0.5831, 0.6081], ["Ni", "1a", 0.7246, 0.5607, 0.1343], ["Te", "1a", 0.5148, 0.9733, 0.5324], ["O", "1a", 0.1352, 0.08, 0.3154], ["O", "1a", 0.3012, 0.0914, 0.8074], ["O", "1a", 0.4399, 0.4219, 0.3402], ["O", "1a", 0.5932, 0.5196, 0.794], ["O", "1a", 0.7918, 0.803, 0.3159], ["O", "1a", 0.9039, 0.7929, 0.811]], "relaxed_in": "r²SCAN+U (U = 2.4 eV on Ni)", "starting_structure": "a calculated one from the Alexandria database"}, "ground_state": {"method": "r²SCAN+U", "program": "dft", "energy_above_hull_meV_per_atom": 31, "magnetic_order": "ferrimagnetic", "kind_of_order_is_decided_in_this_method": false}, "notes_on_the_results": {"notes": ["The Born charges, as means over directions and each element's atoms, are 2.28 for Cu, 2.05 for Ni, 5.34 for Te and −1.96 for O. A line's dipole needn't follow from the mean Born charges, since their principal values run from 1.76 to 2.59 for Cu and from −2.91 to −1.27 for O.", "The remaining notes are on the crystal's structure and ground state.", "The magnetic order is undecided, since the lowest states are too close to rank with confidence.", "The gap depends on the order: in r²SCAN+U and on the same k-points, another state, with opposed spins and no net moment, has a gap that is 0.12 eV wider.", "The crystal has moments on Cu, which has no U, and in our tests on such compounds the gap in r²SCAN+U was typically a third of HSE06's."]}, "run_times": {"this_property": ["r²SCAN+U finite-difference Γ-point phonons with their ground state (10 atoms, 392 k-points, spin-polarised): 14 min on 16 vCPUs (AMD EPYC).", "r²SCAN+U single point with Berry-phase polarisation, 61 runs (10 atoms, 392 k-points, spin-polarised): 22 to 48 s each on 16 vCPUs, summing to 29 min.", "HSE06 single point (10 atoms, 80 k-points, spin-polarised): 33 s on 16 vCPUs (AMD EPYC).", "HSE06 DFPT permittivity and Born charges with their ground state (10 atoms, 80 k-points, further k-points of its own for the field's response, spin-polarised): 6.0 min on 16 vCPUs (AMD EPYC).", "Together these used 13 vCPU-hours."]}}